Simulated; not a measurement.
{"formula": "HgBi2", "space_group": "I4/mmm", "property": "Bader charges", "method": {"name": "r²SCAN+rVV10, with Bader's analysis of the density", "program": "our DFT code", "known_error": "In our tests on over 100 crystals, our DFT code's and VASP's mean charges of an element differed by 0.01 e in the median, and by about 0.3 e at most, in perchlorates, where our DFT code's match a calculation with all the electrons."}, "notes": ["A Bader charge is not an oxidation state: in a salt it's usually smaller, and in an alloy it also counts how the atoms share the space.", "Our own script averages the atoms' charges, and gives any maximum of the density on a bond between two like atoms of a non-metal or metalloid to those atoms.", "Electrons between the atoms, as in an electride, count as an atom's unless the density has a maximum there.", "The values leave out spin–orbit coupling."], "caution": "The crystal's structure or ground state is in some doubt; see the notes after the results.", "values": {"mean_charges_e": {"Hg": -0.22, "Bi": 0.11}, "mean_basin_volumes_Å3": {"Hg": 30.2, "Bi": 31.5}}, "structure": {"cell": {"a": 4.375, "c": 9.74}, "sites": [["Hg", "2a", 0, 0, 0], ["Bi", "4e", 0, 0, 0.3057]], "relaxed_in": "r²SCAN+rVV10", "starting_structure": "a calculated one from the Alexandria database"}, "ground_state": {"method": "r²SCAN+rVV10", "program": "our DFT code", "energy_above_hull_meV_per_atom": 135, "magnetic_order": "none"}, "notes_on_the_results": {"notes": ["The remaining notes are on the crystal's structure and ground state.", "Another structure of this formula, one from Alexandria in space group C2/c, lies 71 meV per atom below the crystal."]}, "run_times": {"this_property": ["Our DFT code, r²SCAN+rVV10 single point with Bader charges (3 atoms, 2,304 k-points): 14 s on 4 vCPUs (AMD EPYC)."]}}